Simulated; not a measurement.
{"material": "MnSb on 4H-SiC(0001)", "family": "contacts to silicon carbide", "design": {"semiconductor": "4H-SiC", "face": "(0001)", "contact": "MnSb"}, "method": "Our DFT code. The contact is strained by up to 7% to fit the semiconductor's face, in up to eight orientations. For each, the learned potential PET-MAD searches where the two crystals end and how their outer atoms lie. Cells are ranked by its interface energy plus its energy for straining 1 nm of the contact. The lowest four, of those within 0.4 J/m² of the lowest, are relaxed in r²SCAN with PAW at 480 eV. Each alternates semiconductor and contact, with no vacuum and two interfaces, which are searched separately. Unless the face is polar, its barrier is the mean of the two. The electrostatic potential in the semiconductor's middle places the bulk's HSE06 band edges against r²SCAN's Fermi level, and the result is the mean over the cells. A cell's k-mesh is shifted to leave out the zone's centre and its other high-symmetry points, so that r²SCAN's narrow gap holds the Fermi level back less. VASP supplied the edges' small steps from the k-mesh to the true extrema, and the valence edge's rise by spin–orbit coupling.", "check_against_measurements": {"summary": "This method failed its comparison with measurements on such contacts. Against 8 published barriers of cleanly laid or reacted contacts on bare 6H-SiC, it was 0.39 eV off (root mean square), and 0.18 eV too high on average. Seven more, on oxygen-covered 3C-SiC, were 0.71 eV too low. Over all 15, the difference between two contacts was 0.51 eV off, which is worse than the 0.41 eV of predicting none, and had the right sign in only 12 of 23 pairs that differ by 0.2 eV or more. Most compounds, and interface energies, are unchecked. The calculated gaps are 0.11 to 0.14 eV under the measured ones in Hara's thesis (Kyoto University). So these values are this method's, and aren't known to be a real contact's.", "properties": {}}, "no_result": "1 of its 1 cells gave no result, as their electrons didn't reach self-consistency, their distances or energies were impossible, or their runs were lost.", "run_times": ["structure search with the learned potential PET-MAD (172 atoms): 1,077 s on 16 vCPUs (AMD EPYC)."]}